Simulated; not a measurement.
{"formula": "CsKPuF6", "space_group": "P-31c", "property": "magnetic ground state among collinear orders", "method": {"name": "r²SCAN+U (U = 1 eV on Pu)", "program": "dft", "known_error": "Our tests don't give its error for the magnetic order of a compound of Np or Pu, and it can choose the wrong order, or give one to a crystal that really has none."}, "notes": ["The moments are spins alone, and a site's is that within a sphere whose radius is about 0.4 of its atom's shortest bond.", "The values with spin–orbit coupling rest on a further run, with no atom moved and the spins started along c. All the others leave it out. A small change in an actinide's spin doesn't show that the coupling matters little.", "The moments on plutonium are the spins alone, without the orbital moment, which opposes the spin and is usually as large or larger. The real moments on plutonium, and their order, may be quite different, or they may vanish.", "This is the lowest state found from ten collinear starts.", "With spin–orbit coupling a gap in r²SCAN+U is usually too narrow, so it needn't be nearer the real one than the gap without."], "caution": "Some of these results are doubtful; see the notes after them.", "values": {"magnetic_order": "ferromagnetic", "kind_of_order_is_decided_in_this_method": false, "net_moment_μB_per_formula_unit": 4.0, "magnetisation_T": 0.21, "site_moments_μB": {"Pu": 3.51}, "with_spin_orbit": {"sizes_of_spin_moments_μB": {"Pu": 3.36}, "net_spin_moment_μB_per_formula_unit": 3.86}, "without_it_on_the_same_k_points": {"sizes_of_spin_moments_μB": {"Pu": 3.51}, "net_spin_moment_μB_per_formula_unit": 4.0}}, "structure": {"cell": {"a": 6.672, "c": 11.419}, "sites": [["Cs", "2b", 0, 0, 0], ["K", "2c", "1/3", "2/3", 0.25], ["Pu", "2d", "2/3", "1/3", 0.25], ["F", "12i", 0.0532, 0.4002, 0.6482]], "relaxed_in": "r²SCAN+U (U = 1 eV on Pu)", "starting_structure": "a calculated one from the Alexandria database"}, "ground_state": {"method": "r²SCAN+U", "program": "dft", "energy_above_hull_meV_per_atom": 69}, "notes_on_the_results": {"notes": ["The lowest orders that were compared lie within 1 meV per magnetic atom of each other, so in this method the crystal would order only below about 10 K, if at all, unless other pairs of spins couple more strongly.", "The magnetic order is undecided, since the lowest states are too close to rank with confidence. One of them has opposed spins and no net moment, and the values are for another.", "An order of the f orbitals strains the crystal by up to 1.4% and shifts atoms by up to 0.05 Å, which is averaged out in the structure that is given.", "The electrons with a U may settle in several states, and this is the lowest that a search found in this cell. The orbitals with a U have less symmetry than the starting structure, and the atoms were free to follow. An order of f orbitals can distort a crystal far more here than it really does. A run that starts from free atoms' orbitals, with high parallel spins, ends instead in another insulating state. That lies 14 meV per atom above the lowest state that a search of the orbitals finds, with both on a starting guess that a learned potential had relaxed and DFT hadn't."]}}